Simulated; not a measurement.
{"formula": "K3Na2InO4", "space_group": "P2_1/c", "property": "relaxed structure and formation energy", "method": {"name": "r²SCAN", "program": "dft", "known_error": "On oxides and halides in our tests, it missed measured formation enthalpies by 0.07 eV per atom and volumes by 1% on average. Its competing phases and elements may have used any of our builds. Put on one zero, their energies agreed within 0.13 meV per atom in nine of ten, but about one magnetic run in fifty ended in another state."}, "notes": ["A learned potential took the relaxation's first steps, and DFT finished it. No distortion of lower symmetry was looked for, except any that an order of spins or orbitals brings, so the crystal may be unstable against one.", "The hull is built from a list of measured and predicted phases of these elements, in the same method. Most of those were relaxed by a learned potential and then loosely by DFT, which in a few left the potential's cell as it was.", "A label such as K1 counts that element's sites, in the structure's order.", "The formation energy is relative to bcc K, bcc Na, tetragonal In and O₂ molecules.", "Our list of phases has no other structure of this formula, so none was compared.", "The gap in r²SCAN is typically 20 to 30% too narrow, by our tests."], "values": {"formation_energy_eV_per_atom": -1.529, "energy_above_hull_meV_per_atom": 0, "cohesive_energy_eV_per_atom": 3.38, "band_gap_eV": 2.57, "gap_is_direct": false, "least_direct_gap_eV": 2.62, "density_g_per_cm3": 3.22, "volume_Å3_per_atom": 17.65, "magnetic_order": "none", "dimensions_of_bonding": 3, "is_polar": false, "nearest_neighbours_Å": {"In–O": 2.06, "Na–O": 2.26, "K–O": 2.6}, "neighbours": {"K1": "5 O at 2.62 to 3.07 Å [distorted KO₅ trigonal bipyramid]", "K2": "6 O at 2.78 to 3.32 Å, 3 Na (1 at 3.18, 1 at 3.30 and 1 at 3.39 Å) and 1 K at 3.34 Å", "K3": "5 O at 2.60 to 2.96 Å", "Na1 and Na2": "4 O at 2.26 to 2.50 Å [NaO₄, with angles of 86 to 128°]", "In": "4 O at 2.06 to 2.10 Å [InO₄ tetrahedron, angles 103 to 116°]", "O1 and O2": "1 In at 2.06 to 2.08 Å, 2 Na at 2.27 to 2.50 Å and 4 K at 2.62 to 3.32 Å", "O3 and O4": "1 In at 2.09 to 2.10 Å, 2 Na at 2.26 to 2.43 Å and 4 K at 2.60 to 2.96 Å"}, "shortest_distances_of_other_pairs_Å": {"Na–Na": 2.85, "Na–In": 2.91, "K–Na": 3.05, "K–K": 3.19, "K–In": 3.24}, "lowest_mixture_of_other_formulas": [{"formula": "K2Na3InO4", "space_group": "Pnnm", "share_of_atoms": 0.667, "formation_energy_eV_per_atom": -1.55, "structure_is_from": "the Materials Project"}, {"formula": "K5InO4", "space_group": "P-1", "share_of_atoms": 0.333, "formation_energy_eV_per_atom": -1.476, "structure_is_from": "the Materials Project"}], "energy_above_that_mixture_meV_per_atom": -4}, "structure": {"cell": {"a": 7.277, "b": 9.657, "c": 12.321, "beta": 125.39}, "sites": [["K", "4e", 0.0448, 0.2349, 0.1571], ["K", "4e", 0.2735, 0.0094, 0.5115], ["K", "4e", 0.4503, 0.6742, 0.6174], ["Na", "4e", 0.189, 0.5736, 0.7259], ["Na", "4e", 0.2471, 0.162, 0.9919], ["In", "4e", 0.2948, 0.6284, 0.2709], ["O", "4e", 0.0721, 0.7148, 0.0838], ["O", "4e", 0.1481, 0.0303, 0.8076], ["O", "4e", 0.4013, 0.7116, 0.9109], ["O", "4e", 0.4103, 0.0777, 0.2114]], "relaxed_in": "r²SCAN", "before_relaxation": {"source": "a calculated one from the Materials Project", "space_group": "P2_1/c", "cell": {"a": 7.352, "b": 9.816, "c": 12.55, "beta": 125.01}, "sites": [["K", "4e", 0.0587, 0.2453, 0.1624], ["K", "4e", 0.2817, 0.007, 0.518], ["K", "4e", 0.4291, 0.6622, 0.6023], ["Na", "4e", 0.1849, 0.5676, 0.7252], ["Na", "4e", 0.2483, 0.1653, 0.9925], ["In", "4e", 0.2947, 0.6335, 0.2709], ["O", "4e", 0.0697, 0.7126, 0.0828], ["O", "4e", 0.1602, 0.0243, 0.8176], ["O", "4e", 0.3953, 0.7055, 0.9082], ["O", "4e", 0.4085, 0.0818, 0.2099]]}}, "notes_on_the_results": {"notes": ["Through its 4 O, each Na shares edges with 1 Na and 1 In, and corners with 2 Na (Na–O–Na 114 to 134°) and 2 In. Through its 4 O, In shares edges with 2 Na, and corners with 4 Na. That count leaves out K.", "The relaxed crystal is itself among the listed phases, one from the Materials Project, and the Materials Project or the COD lists a sample in its space group.", "No moments survive from a start with parallel spins.", "The band gap is indirect, from the zone-boundary point k = (0.5, 0, 0) to Γ. The least direct gap lies at Γ. Here k is in the reciprocal axes of the conventional cell."]}, "run_times": {"relaxation_and_ground_state": ["The learned potential PET-MAD, first guess at the structure, which DFT may not use (40 atoms): 10 s on 4 vCPUs (Intel Xeon).", "r²SCAN single point, 2 runs (40 atoms): 19 s (54 k-points) and 27 s (16 k-points, spin-polarised) on 16 vCPUs (AMD EPYC).", "r²SCAN relaxation (40 atoms, 16 k-points, 6 steps): 21 s on 16 vCPUs (AMD EPYC).", "r²SCAN single point with band energies, 2 runs (40 atoms, 16 k-points): 14 s (bands at 20 k-points) and 30 s (bands at 60 k-points) on 16 vCPUs (AMD EPYC).", "Together these used 30 vCPU-minutes."]}}